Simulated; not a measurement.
{"material": "amorphous Ge₄₄In₁₁Se₂₆Te₁₉", "family": "selector and phase-change alloys", "design": {"base": "Ge", "second": "Se", "second_percent": 26, "third": "In", "third_percent": 11, "fourth": "Te", "fourth_percent": 19}, "nominal_atomic_percent": {"Ge": 44.0, "In": 11.0, "Se": 26.0, "Te": 19.0}, "method": "One cell of this glass, which learned potentials quenched from the melt and DFT then relaxed. One cell's values scatter about the glass's. The melts were cooled under a load, which was chosen to bring six trial glasses near their measured densities. So fast a quench leaves more disorder than a real glass has, and the composition may really crystallise or unmix. VASP then calculated the cells in r²SCAN+rVV10 at one k-point, without spin. A learned potential proposes how the ions follow a strain or a field, and directions in which it slides are pinned. That can leave one cell's modulus a fifth too high. The moduli are Voigt's averages, an upper bound. Neighbours are counted within 0.4 Å of the sum of their covalent radii but not across four-membered rings, and their means are over the atoms. The mean bond length averages each kind of bond's median. The formation energy is from the elements' crystals and molecules, with no correction. The electrons' responses are plain r²SCAN's. The spectrum is of independent electrons on a finer mesh, with the empty bands raised by HSE06's shift. Tauc's line is fitted where α is 100,000 to 400,000 per cm. The index is at 1550 nm, from that spectrum alone. The index leaves out the defects' absorption, below the Tauc gap or under 0.25 eV in r²SCAN. A nearly gapless cell's index can be a fifth from the others'.", "check_against_measurements": {"summary": "Against measurements on chalcogenide films and glasses, this method's mean error, and its root-mean-square error in a change, were: density 3% low and 4% (32 cases, and 1 with no value); Young's modulus 14% low and 20% (32 cases); index 7% high and 11% (18 cases); dielectric constant κ 4% high and 24% (8 cases, and 2 with no value); Tauc gap 22% low and 29% (27 cases). Over amorphous materials of all sorts, they were 1% high and 2% for 50 bond lengths, and 1% high and 13% for 53 coordination numbers. Between like materials the Tauc gap did no better than predicting no change. There were too few cases to judge dielectric constant κ. No formation energy or thermal conductivity was compared.", "properties": {"density": {"bar": "met", "least_change_taken_as_resolved": "10%"}, "Young's modulus": {"bar": "missed, with an error in a change of 20%, against a bar of 13% and 44% for predicting no change", "least_change_taken_as_resolved": "22%"}, "refractive index": {"bar": "missed, with an error in a change of 11%, against a bar of 3.5% and 22% for predicting no change", "least_change_taken_as_resolved": "13%"}, "mean bond length": {"bar": "missed, with an error in a change of 2.7% among films, against a bar of 2% and 22% for predicting no change", "least_change_taken_as_resolved": "4%"}, "mean coordination number": {"bar": "missed, with an error in a change of 13% (15% among films), against a bar of 10% and 69% for predicting no change", "least_change_taken_as_resolved": "17%"}}, "failed": {"Tauc gap, between like materials": "an error in a change of 29%, against a bar of 9% and 24% for predicting no change"}}, "atoms_in_the_cell": {"Ge": 44, "In": 12, "Se": 26, "Te": 19}, "density_g_per_cm3": 5.474, "youngs_modulus_gpa": 37.145, "mean_coordination": 3.188, "mean_bond_length_angstrom": 2.623, "formation_energy_ev_per_atom": -0.109, "refractive_index": 4.647, "tauc_gap_ev": 0.353, "bulk_modulus_gpa": 29.385, "shear_modulus_gpa": 14.405, "hse06_gap_between_levels_at_gamma_ev": 0.755, "failures": ["It gave no response to a field. The electrons didn't reach self-consistency."], "structure_from_the_learned_potential": {"cubic_cell_side_angstrom": 13.975, "positions_angstrom": {"Ge": [[5.314, 2.1, 12.122], [6.208, 5.406, 0.558], [6.184, 1.704, 0.623], [11.135, 4.614, 8.238], [9.759, 13.31, 10.707], [12.496, 5.077, 12.087], [4.488, 2.395, 2.306], [2.084, 0.378, 0.018], [0.346, 12.756, 12.782], [9.692, 10.48, 1.867], [7.745, 3.584, 0.854], [10.168, 5.606, 6.157], [1.835, 1.343, 9.883], [5.808, 9.389, 4.859], [11.715, 8.886, 8.683], [6.745, 1.481, 8.271], [2.976, 0.863, 6.225], [2.144, 5.722, 5.642], [12.359, 2.021, 0.585], [8.062, 10.668, 7.791], [12.526, 7.354, 1.477], [3.912, 12.483, 2.85], [4.572, 5.778, 6.151], [2.402, 12.048, 8.308], [1.739, 9.465, 7.198], [11.399, 11.076, 0.166], [10.442, 4.281, 10.699], [11.217, 5.36, 3.895], [5.981, 13.316, 4.011], [3.951, 10.006, 3.316], [4.748, 4.832, 8.418], [9.466, 3.683, 13.064], [3.421, 7.2, 11.22], [1.37, 6.738, 3.428], [6.321, 5.164, 4.41], [10.959, 1.559, 10.864], [4.328, 10.088, 12.64], [9.096, 1.552, 3.743], [7.097, 11.468, 5.516], [10.724, 11.264, 11.757], [13.141, 9.791, 1.39], [2.69, 5.519, 9.563], [2.144, 1.609, 2.133], [1.544, 6.905, 7.797]], "In": [[1.244, 4.568, 11.794], [11.557, 9.209, 4.724], [6.383, 7.921, 1.275], [0.41, 3.413, 8.429], [6.937, 10.788, 11.727], [12.419, 12.871, 6.265], [12.788, 3.298, 4.48], [6.92, 4.936, 9.899], [8.893, 7.409, 12.883], [8.686, 2.042, 6.44], [0.618, 9.035, 12.262], [5.843, 13.303, 9.409]], "Se": [[2.092, 6.772, 13.176], [7.122, 7.594, 3.882], [0.882, 0.061, 7.868], [1.183, 10.557, 0.365], [13.14, 10.061, 7.019], [3.87, 8.698, 1.343], [10.104, 1.369, 13.244], [7.554, 13.371, 11.704], [4.472, 2.44, 8.367], [5.491, 4.667, 12.312], [9.057, 6.343, 10.241], [7.915, 2.507, 10.108], [7.97, 4.709, 6.549], [2.681, 9.462, 10.637], [12.696, 11.109, 3.322], [5.582, 7.993, 11.946], [4.095, 13.007, 0.505], [12.508, 13.156, 0.398], [2.886, 2.441, 12.865], [1.26, 3.449, 5.781], [4.216, 12.692, 6.744], [6.004, 10.747, 9.134], [9.208, 9.6, 10.963], [8.81, 3.814, 2.957], [10.261, 8.134, 2.344], [11.46, 4.46, 0.31]], "Te": [[0.581, 3.643, 2.03], [9.748, 8.129, 6.705], [3.317, 13.097, 10.768], [13.061, 11.047, 10.613], [12.108, 7.654, 12.71], [4.799, 8.268, 7.017], [4.158, 4.972, 2.155], [7.276, 10.533, 0.866], [9.521, 12.92, 8.124], [11.565, 2.176, 7.326], [9.456, 11.613, 4.303], [1.727, 13.632, 3.859], [1.698, 9.338, 4.416], [11.61, 0.962, 3.2], [7.716, 13.945, 1.967], [5.419, 1.878, 4.707], [13.116, 6.431, 8.92], [13.134, 6.871, 4.993], [13.587, 1.298, 11.532]]}}, "structure_relaxed_by_dft": {"cubic_cell_side_angstrom": 14.003, "positions_angstrom": {"Ge": [[5.204, 2.096, 12.134], [6.163, 5.426, 0.49], [6.075, 1.698, 0.625], [11.091, 4.643, 8.335], [9.792, 13.435, 10.727], [12.441, 5.095, 12.2], [4.457, 2.392, 2.386], [2.11, 0.338, 0.036], [0.523, 12.789, 12.645], [9.803, 10.728, 2.101], [7.673, 3.562, 0.771], [10.177, 5.54, 6.179], [1.991, 1.29, 9.831], [5.884, 9.376, 4.72], [11.597, 8.899, 8.743], [6.869, 1.487, 8.335], [3.099, 0.869, 6.209], [2.11, 5.569, 5.515], [12.317, 1.878, 0.546], [7.967, 10.61, 7.802], [12.586, 7.484, 1.588], [3.979, 12.457, 2.835], [4.546, 5.753, 6.141], [2.394, 12.018, 8.26], [2.016, 9.165, 7.248], [11.435, 11.391, 0.325], [10.391, 4.427, 10.784], [11.117, 5.447, 3.816], [6.067, 13.277, 3.958], [4.004, 9.958, 3.184], [4.726, 4.837, 8.454], [9.451, 3.569, 13.058], [3.188, 7.19, 11.152], [1.436, 6.697, 3.315], [6.311, 5.108, 4.418], [11.085, 1.659, 10.697], [4.295, 10.109, 12.661], [9.14, 1.61, 3.731], [7.126, 11.476, 5.514], [10.684, 11.475, 11.972], [13.16, 9.93, 1.385], [2.566, 5.341, 9.573], [2.104, 1.616, 2.142], [1.436, 6.611, 7.69]], "In": [[1.116, 4.47, 11.812], [11.667, 9.265, 4.859], [6.698, 7.959, 1.141], [0.602, 3.207, 8.068], [6.828, 11.006, 12.115], [12.469, 12.762, 6.574], [12.891, 3.462, 4.018], [6.865, 5.029, 10.015], [8.953, 7.588, 13.031], [8.793, 1.956, 6.493], [0.452, 9.093, 12.229], [5.904, 13.309, 9.427]], "Se": [[1.937, 6.711, 13.16], [7.14, 7.47, 3.834], [0.896, 0.072, 7.912], [1.198, 10.6, 0.274], [13.15, 9.968, 7.125], [4.104, 8.733, 1.143], [10.178, 1.283, 13.281], [7.561, 13.547, 11.731], [4.611, 2.431, 8.347], [5.351, 4.691, 12.303], [9.007, 6.48, 10.397], [7.968, 2.626, 10.151], [8.007, 4.583, 6.519], [2.153, 9.196, 10.292], [12.813, 11.17, 3.399], [5.357, 8.05, 11.719], [4.145, 12.99, 0.492], [12.888, 13.286, 0.501], [2.905, 2.511, 13.076], [1.287, 3.246, 5.373], [4.311, 12.735, 6.834], [6.059, 10.717, 9.272], [9.093, 9.812, 11.325], [8.698, 3.845, 2.912], [10.285, 8.336, 2.418], [11.251, 4.575, 0.321]], "Te": [[0.646, 3.783, 1.746], [9.693, 8.083, 6.682], [3.358, 12.996, 10.748], [12.885, 11.15, 10.661], [12.067, 7.678, 12.816], [4.876, 8.284, 6.95], [4.203, 5.004, 2.224], [7.327, 10.727, 1.256], [9.545, 12.792, 8.173], [11.607, 2.129, 7.642], [9.588, 11.794, 4.525], [1.822, 13.614, 3.921], [1.776, 9.295, 4.358], [11.693, 0.955, 3.225], [7.754, 0.042, 1.929], [5.525, 1.783, 4.759], [13.047, 6.414, 8.977], [13.179, 6.869, 4.877], [13.703, 1.451, 11.466]]}}, "run_times": ["melt and quench on a learned NEP in LAMMPS, and an anneal on PET-MAD-S 1.6, 6 runs (95 to 101 atoms): 986 to 1,119 s each on 4 vCPUs (AMD EPYC).", "r²SCAN+rVV10 relaxation in VASP, 6 runs (95 to 101 atoms): 475 to 1,009 s each on 16 vCPUs (AMD EPYC).", "r²SCAN response to a field in VASP, 2 runs (95 to 101 atoms): 1,806 to 2,354 s each on 16 vCPUs (AMD EPYC).", "r²SCAN+rVV10 force constants in VASP, 2 runs (95 to 101 atoms): 493 to 784 s each on 16 vCPUs (AMD EPYC, Intel Xeon).", "r²SCAN+rVV10 elastic constants in VASP, 6 runs (95 to 101 atoms): 633 to 2,780 s each on 16 vCPUs (AMD EPYC, Intel Xeon).", "HSE06 levels in VASP, 4 runs (95 to 101 atoms): 131 to 185 s each on 16 vCPUs (AMD EPYC).", "r²SCAN optical spectrum in VASP, 4 runs (95 to 101 atoms): 354 to 544 s each on 16 vCPUs (AMD EPYC).", "r²SCAN response to a field in VASP, with no result, 2 runs: 88 to 4,293 s each on 16 vCPUs (AMD EPYC)."]}